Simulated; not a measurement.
{"material": "amorphous Sc₀.₇Ca₀.₃O₁.₃₅ on 4H-SiC", "family": "amorphous insulators on GaN and silicon carbide", "design": {"channel": "4H-SiC", "host": "Sc", "guest": "Ca", "share": 0.3, "nitrogen": 0}, "what": "one periodic stack of amorphous Sc₀.₇Ca₀.₃O₁.₃₅ and 4H-SiC(0001), with two interfaces", "formula": "Ca13Sc30C120H24O70Si120", "method": "Quenched from the melt with the learned potential PET-MAD, and partly relaxed in r²SCAN with the channel's inner planes held. The barriers use this stack's line-up, HSE06 edges for the channel, and dielectric-dependent PBE0 edges for the vibrating glass. The channel is two mirrored halves, whose backs are capped with hydrogen and face each other across a gap.", "check_against_measurements": {"summary": "Barriers for holes were compared with 18 photoemission values from three groups, mostly of simple oxides on GaN. A change of insulator within one group's values was 0.63 eV off, against 1.03 eV for predicting no change, but among the metal oxides alone it was hardly better than predicting no change. Barriers for electrons failed the same check (1.6 eV off, no better than no change), and oxynitrides, the interface's own dipole and the other properties are unchecked.", "properties": {"barrier for holes": {"bar": "missed, with an error in a change of 0.63 eV, where 0.5 was allowed and predicting no change gives 1.03", "least_change_taken_as_resolved": "0.65 eV"}}, "failed": {"barrier for electrons": "an error in a change of 1.63 eV, against a bar of 0.50 and 1.60 for predicting no change"}}, "known_limit": "Against 12 measured cases on GaN and SiC, ten of this method's conduction edges were within about 0.8 eV, as often high as low. MgO's was about 3 eV too low, and that of an oxide of Al and Ti 1.5 eV too high. So a change in the barrier for electrons between insulators was no better than predicting none.", "caveats": ["By our own rule, a cell is partly crystallised if its cations' strongest Bragg peak is over half a perfect crystal's. Glassy ones have 0.15 to 0.4 of it, and some lie between.", "The hybrid's gaps of these glasses can miss those of real films by about 2 eV either way. Silica's is 9.9 eV against a measured 8.9 (Afanas'ev and Stesmans, 2000), and MgO's barriers on GaN are 2.3 eV for holes and 0.1 for electrons, against a measured 1.2 and 2.8 (Supardan and colleagues, 2019)."], "quench_ps": 13.8, "partly_crystallised": false, "strongest_bragg_peak_of_the_cations": 0.415, "barriers_ev": {"electrons": 0.353, "holes": 2.269}, "r2scan_gap_at_one_k_point_ev": 2.616, "largest_force_left_ev_angstrom": 0.068, "structure_from_learned_potential": {"lattice_angstrom": [[9.228, 5.328, 0.0], [-9.228, 5.328, 0.0], [0.0, 0.0, 46.986]], "sites_fractional": [["Si", 0.9974, 0.5015, 0.5839], ["Si", 0.1682, 0.8373, 0.5832], ["Si", 0.0001, 0.005, 0.5833], ["Si", 0.1652, 0.3342, 0.5833], ["Si", 0.3334, 0.6695, 0.5831], ["Si", 0.3307, 0.1713, 0.5833], ["Si", 0.5016, 0.5037, 0.5838], ["Si", 0.6672, 0.8366, 0.5834], ["Si", 0.5021, 0.0011, 0.5832], ["Si", 0.6653, 0.3344, 0.5845], ["Si", 0.8341, 0.6682, 0.5832], ["Si", 0.8323, 0.1682, 0.5844], ["C", 0.1661, 0.6686, 0.5703], ["C", 0.3348, 0.0037, 0.5704], ["C", 0.1647, 0.1684, 0.5692], ["C", 0.3333, 0.5022, 0.5704], ["C", 0.5004, 0.8339, 0.5697], ["C", 0.4997, 0.3359, 0.5704], ["C", 0.6684, 0.6702, 0.5701], ["C", 0.8329, 0.0016, 0.5701], ["C", 0.6665, 0.1688, 0.5703], ["C", 0.832, 0.5012, 0.57], ["C", 0.0005, 0.8367, 0.5704], ["C", 0.999, 0.3357, 0.5705], ["Si", 0.1664, 0.6668, 0.5299], ["Si", 0.3337, 0.0008, 0.53], ["Si", 0.1661, 0.1668, 0.5295], ["Si", 0.3333, 0.5003, 0.53], ["Si", 0.5002, 0.8333, 0.5296], ["Si", 0.5001, 0.3338, 0.5301], ["Si", 0.667, 0.6673, 0.5298], ["Si", 0.8332, 0.0002, 0.5298], ["Si", 0.6667, 0.1673, 0.5301], ["Si", 0.8329, 0.4999, 0.5299], ["Si", 0.0, 0.834, 0.5299], ["Si", 0.9995, 0.3337, 0.5301], ["C", 0.1667, 0.5, 0.5164], ["C", 0.3333, 0.8333, 0.5164], ["C", 0.1667, 1.0, 0.5164], ["C", 0.3333, 0.3333, 0.5164], ["C", 0.5, 0.6667, 0.5164], ["C", 0.5, 0.1667, 0.5164], ["C", 0.6667, 0.5, 0.5164], ["C", 0.8333, 0.8333, 0.5164], ["C", 0.6667, 1.0, 0.5164], ["C", 0.8333, 0.3333, 0.5164], ["C", 0.0, 0.6667, 0.5164], ["C", 0.0, 0.1667, 0.5164], ["Si", 0.1667, 0.5, 0.4761], ["Si", 0.3333, 0.8333, 0.4761], ["Si", 0.1667, 1.0, 0.4761], ["Si", 0.3333, 0.3333, 0.4761], ["Si", 0.5, 0.6667, 0.4761], ["Si", 0.5, 0.1667, 0.4761], ["Si", 0.6667, 0.5, 0.4761], ["Si", 0.8333, 0.8333, 0.4761], ["Si", 0.6667, 1.0, 0.4761], ["Si", 0.8333, 0.3333, 0.4761], ["Si", 0.0, 0.6667, 0.4761], ["Si", 0.0, 0.1667, 0.4761], ["C", 0.1667, 0.6667, 0.4626], ["C", 0.3333, 0.0, 0.4626], ["C", 0.1667, 0.1667, 0.4626], ["C", 0.3333, 0.5, 0.4626], ["C", 0.5, 0.8333, 0.4626], ["C", 0.5, 0.3333, 0.4626], ["C", 0.6667, 0.6667, 0.4626], ["C", 0.8333, 0.0, 0.4626], ["C", 0.6667, 0.1667, 0.4626], ["C", 0.8333, 0.5, 0.4626], ["C", 0.0, 0.8333, 0.4626], ["C", 0.0, 0.3333, 0.4626], ["Si", 0.1667, 0.6667, 0.4225], ["Si", 0.3333, 0.0, 0.4225], ["Si", 0.1667, 0.1667, 0.4225], ["Si", 0.3333, 0.5, 0.4225], ["Si", 0.5, 0.8333, 0.4225], ["Si", 0.5, 0.3333, 0.4225], ["Si", 0.6667, 0.6667, 0.4225], ["Si", 0.8333, 0.0, 0.4225], ["Si", 0.6667, 0.1667, 0.4225], ["Si", 0.8333, 0.5, 0.4225], ["Si", 0.0, 0.8333, 0.4225], ["Si", 0.0, 0.3333, 0.4225], ["C", 1.0, 0.5, 0.4092], ["C", 0.1667, 0.8333, 0.4092], ["C", 0.0, 0.0, 0.4092], ["C", 0.1667, 0.3333, 0.4092], ["C", 0.3333, 0.6667, 0.4092], ["C", 0.3333, 0.1667, 0.4092], ["C", 0.5, 0.5, 0.4092], ["C", 0.6667, 0.8333, 0.4092], ["C", 0.5, 1.0, 0.4092], ["C", 0.6667, 0.3333, 0.4092], ["C", 0.8333, 0.6667, 0.4092], ["C", 0.8333, 0.1667, 0.4092], ["Si", 1.0, 0.5, 0.3689], ["Si", 0.1667, 0.8333, 0.3689], ["Si", 0.0, 0.0, 0.3689], ["Si", 0.1667, 0.3333, 0.3689], ["Si", 0.3333, 0.6667, 0.3689], ["Si", 0.3333, 0.1667, 0.3689], ["Si", 0.5, 0.5, 0.3689], ["Si", 0.6667, 0.8333, 0.3689], ["Si", 0.5, 1.0, 0.3689], ["Si", 0.6667, 0.3333, 0.3689], ["Si", 0.8333, 0.6667, 0.3689], ["Si", 0.8333, 0.1667, 0.3689], ["C", 0.1667, 0.6667, 0.3555], ["C", 0.3333, 0.0, 0.3555], ["C", 0.1667, 0.1667, 0.3555], ["C", 0.3333, 0.5, 0.3555], ["C", 0.5, 0.8333, 0.3555], ["C", 0.5, 0.3333, 0.3555], ["C", 0.6667, 0.6667, 0.3555], ["C", 0.8333, 0.0, 0.3555], ["C", 0.6667, 0.1667, 0.3555], ["C", 0.8333, 0.5, 0.3555], ["C", 0.0, 0.8333, 0.3555], ["C", 0.0, 0.3333, 0.3555], ["H", 0.1667, 0.6667, 0.3327], ["H", 0.3333, 0.0, 0.3327], ["H", 0.1667, 0.1667, 0.3327], ["H", 0.3333, 0.5, 0.3327], ["H", 0.5, 0.8333, 0.3327], ["H", 0.5, 0.3333, 0.3327], ["H", 0.6667, 0.6667, 0.3327], ["H", 0.8333, 0.0, 0.3327], ["H", 0.6667, 0.1667, 0.3327], ["H", 0.8333, 0.5, 0.3327], ["H", 0.0, 0.8333, 0.3327], ["H", 0.0, 0.3333, 0.3327], ["Si", 0.0004, 0.5003, 0.001], ["Si", 0.1691, 0.8306, 0.9993], ["Si", 0.9999, 0.0018, 0.9998], ["Si", 0.1677, 0.3334, 0.9997], ["Si", 0.3372, 0.6672, 0.9999], ["Si", 0.3298, 0.1622, 0.0009], ["Si", 0.5002, 0.4956, 0.9985], ["Si", 0.6694, 0.8356, 0.0002], ["Si", 0.4996, 0.9996, 0.9995], ["Si", 0.6692, 0.3329, 0.0003], ["Si", 0.8341, 0.6684, 0.9989], ["Si", 0.8381, 0.1684, 0.0003], ["C", 0.1687, 0.6656, 0.0132], ["C", 0.3333, 0.9974, 0.0135], ["C", 0.1662, 0.1672, 0.0137], ["C", 0.3354, 0.4994, 0.0128], ["C", 0.5014, 0.8343, 0.0133], ["C", 0.5, 0.33, 0.0129], ["C", 0.6664, 0.6657, 0.0124], ["C", 0.835, 0.0007, 0.0138], ["C", 0.6681, 0.1657, 0.0129], ["C", 0.8343, 0.5015, 0.0134], ["C", 0.0023, 0.8342, 0.0123], ["C", 0.0022, 0.335, 0.0137], ["Si", 0.1671, 0.6666, 0.0536], ["Si", 0.3333, 0.9993, 0.0536], ["Si", 0.1664, 0.1669, 0.0537], ["Si", 0.3339, 0.4999, 0.0532], ["Si", 0.5002, 0.8335, 0.0535], ["Si", 0.5, 0.333, 0.0534], ["Si", 0.6665, 0.6664, 0.0531], ["Si", 0.8336, 0.0, 0.0537], ["Si", 0.6667, 0.1663, 0.0534], ["Si", 0.8334, 0.5004, 0.0536], ["Si", 0.0004, 0.8335, 0.0531], ["Si", 0.0005, 0.3336, 0.0537], ["C", 0.1667, 0.5, 0.0669], ["C", 0.3333, 0.8333, 0.0669], ["C", 0.1667, 1.0, 0.0669], ["C", 0.3333, 0.3333, 0.0669], ["C", 0.5, 0.6667, 0.0669], ["C", 0.5, 0.1667, 0.0669], ["C", 0.6667, 0.5, 0.0669], ["C", 0.8333, 0.8333, 0.0669], ["C", 0.6667, 1.0, 0.0669], ["C", 0.8333, 0.3333, 0.0669], ["C", 0.0, 0.6667, 0.0669], ["C", 0.0, 0.1667, 0.0669], ["Si", 0.1667, 0.5, 0.1072], ["Si", 0.3333, 0.8333, 0.1072], ["Si", 0.1667, 1.0, 0.1072], ["Si", 0.3333, 0.3333, 0.1072], ["Si", 0.5, 0.6667, 0.1072], ["Si", 0.5, 0.1667, 0.1072], ["Si", 0.6667, 0.5, 0.1072], ["Si", 0.8333, 0.8333, 0.1072], ["Si", 0.6667, 1.0, 0.1072], ["Si", 0.8333, 0.3333, 0.1072], ["Si", 0.0, 0.6667, 0.1072], ["Si", 0.0, 0.1667, 0.1072], ["C", 0.1667, 0.6667, 0.1206], ["C", 0.3333, 0.0, 0.1206], ["C", 0.1667, 0.1667, 0.1206], ["C", 0.3333, 0.5, 0.1206], ["C", 0.5, 0.8333, 0.1206], ["C", 0.5, 0.3333, 0.1206], ["C", 0.6667, 0.6667, 0.1206], ["C", 0.8333, 0.0, 0.1206], ["C", 0.6667, 0.1667, 0.1206], ["C", 0.8333, 0.5, 0.1206], ["C", 0.0, 0.8333, 0.1206], ["C", 0.0, 0.3333, 0.1206], ["Si", 0.1667, 0.6667, 0.1608], ["Si", 0.3333, 0.0, 0.1608], ["Si", 0.1667, 0.1667, 0.1608], ["Si", 0.3333, 0.5, 0.1608], ["Si", 0.5, 0.8333, 0.1608], ["Si", 0.5, 0.3333, 0.1608], ["Si", 0.6667, 0.6667, 0.1608], ["Si", 0.8333, 0.0, 0.1608], ["Si", 0.6667, 0.1667, 0.1608], ["Si", 0.8333, 0.5, 0.1608], ["Si", 0.0, 0.8333, 0.1608], ["Si", 0.0, 0.3333, 0.1608], ["C", 1.0, 0.5, 0.174], ["C", 0.1667, 0.8333, 0.174], ["C", 0.0, 0.0, 0.174], ["C", 0.1667, 0.3333, 0.174], ["C", 0.3333, 0.6667, 0.174], ["C", 0.3333, 0.1667, 0.174], ["C", 0.5, 0.5, 0.174], ["C", 0.6667, 0.8333, 0.174], ["C", 0.5, 1.0, 0.174], ["C", 0.6667, 0.3333, 0.174], ["C", 0.8333, 0.6667, 0.174], ["C", 0.8333, 0.1667, 0.174], ["Si", 1.0, 0.5, 0.2144], ["Si", 0.1667, 0.8333, 0.2144], ["Si", 0.0, 0.0, 0.2144], ["Si", 0.1667, 0.3333, 0.2144], ["Si", 0.3333, 0.6667, 0.2144], ["Si", 0.3333, 0.1667, 0.2144], ["Si", 0.5, 0.5, 0.2144], ["Si", 0.6667, 0.8333, 0.2144], ["Si", 0.5, 1.0, 0.2144], ["Si", 0.6667, 0.3333, 0.2144], ["Si", 0.8333, 0.6667, 0.2144], ["Si", 0.8333, 0.1667, 0.2144], ["C", 0.1667, 0.6667, 0.2278], ["C", 0.3333, 0.0, 0.2278], ["C", 0.1667, 0.1667, 0.2278], ["C", 0.3333, 0.5, 0.2278], ["C", 0.5, 0.8333, 0.2278], ["C", 0.5, 0.3333, 0.2278], ["C", 0.6667, 0.6667, 0.2278], ["C", 0.8333, 0.0, 0.2278], ["C", 0.6667, 0.1667, 0.2278], ["C", 0.8333, 0.5, 0.2278], ["C", 0.0, 0.8333, 0.2278], ["C", 0.0, 0.3333, 0.2278], ["H", 0.1667, 0.6667, 0.2505], ["H", 0.3333, 0.0, 0.2505], ["H", 0.1667, 0.1667, 0.2505], ["H", 0.3333, 0.5, 0.2505], ["H", 0.5, 0.8333, 0.2505], ["H", 0.5, 0.3333, 0.2505], ["H", 0.6667, 0.6667, 0.2505], ["H", 0.8333, 0.0, 0.2505], ["H", 0.6667, 0.1667, 0.2505], ["H", 0.8333, 0.5, 0.2505], ["H", 0.0, 0.8333, 0.2505], ["H", 0.0, 0.3333, 0.2505], ["Ca", 0.4658, 0.081, 0.7518], ["O", 0.8369, 0.6707, 0.6188], ["O", 0.8583, 0.0326, 0.7897], ["O", 0.1666, 0.8392, 0.6184], ["O", 0.6942, 0.524, 0.8374], ["Ca", 0.3827, 0.0559, 0.6461], ["Sc", 0.5673, 0.6225, 0.8231], ["O", 0.1792, 0.8304, 0.9641], ["O", 0.4745, 0.2312, 0.7987], ["O", 0.0623, 0.6258, 0.7862], ["O", 0.1228, 0.1, 0.9116], ["O", 0.3968, 0.8497, 0.7287], ["Sc", 0.8474, 0.8732, 0.7666], ["O", 0.4473, 0.2958, 0.8916], ["O", 0.1728, 0.0188, 0.67], ["Sc", 0.159, 0.5028, 0.9421], ["Sc", 0.8169, 0.4735, 0.6464], ["O", 0.4595, 0.3436, 0.7295], ["O", 0.3985, 0.4687, 0.8471], ["O", 0.3268, 0.3265, 0.6766], ["O", 0.6734, 0.8477, 0.9654], ["O", 0.7125, 0.7033, 0.789], ["Sc", 0.0059, 0.1718, 0.9341], ["Sc", 0.6599, 0.163, 0.693], ["O", 0.445, 0.4869, 0.7907], ["Sc", 0.014, 0.8525, 0.6447], ["O", 0.6565, 0.9931, 0.6727], ["Sc", 0.0143, 0.3545, 0.6881], ["O", 0.338, 0.6681, 0.9647], ["O", 0.0442, 0.6965, 0.7312], ["O", 0.0059, 0.1806, 0.6698], ["Ca", 0.4885, 0.2951, 0.9384], ["Sc", 0.5863, 0.5043, 0.7607], ["Sc", 0.1723, 0.1848, 0.6464], ["O", 0.6885, 0.5301, 0.6723], ["Ca", 0.8849, 0.6575, 0.8082], ["O", 0.762, 0.4863, 0.7696], ["Sc", 0.6729, 0.673, 0.6439], ["O", 0.247, 0.6489, 0.9117], ["O", 0.8823, 0.3136, 0.7829], ["Ca", 0.8745, 0.2954, 0.883], ["O", 0.5031, 0.9879, 0.6178], ["Ca", 0.0931, 0.4332, 0.807], ["O", 0.005, 0.0119, 0.9648], ["O", 0.9933, 0.3541, 0.7304], ["Ca", 0.7078, 0.8768, 0.8824], ["O", 0.8347, 0.6644, 0.964], ["O", 0.3291, 0.8341, 0.6665], ["Ca", 0.5995, 0.8377, 0.7134], ["Ca", 0.3272, 0.4985, 0.6464], ["Ca", 0.2285, 0.5005, 0.8747], ["O", 0.6707, 0.3399, 0.6191], ["Sc", 0.9431, 0.4939, 0.7544], ["O", 0.3396, 0.9281, 0.7889], ["Sc", 0.7203, 0.0025, 0.8225], ["O", 0.8421, 0.8437, 0.6651], ["O", 0.159, 0.3346, 0.9647], ["O", 0.6795, 0.3397, 0.9652], ["O", 0.0712, 0.3558, 0.9113], ["O", 0.8484, 0.1687, 0.9656], ["Ca", 0.8673, 0.7113, 0.7024], ["O", 0.3138, 0.1459, 0.9662], ["Sc", 0.2428, 0.8297, 0.7064], ["Sc", 0.1576, 0.987, 0.9431], ["Sc", 0.1573, 0.6654, 0.6449], ["O", 0.6414, 0.6492, 0.8964], ["Sc", 0.0346, 0.0555, 0.8188], ["O", 0.236, 0.9914, 0.7328], ["Sc", 0.8372, 0.0305, 0.6479], ["O", 0.8206, 0.0852, 0.9107], ["O", 0.1684, 0.3281, 0.6178], ["O", 0.9932, 0.5108, 0.6189], ["Sc", 0.8635, 0.1673, 0.7522], ["O", 0.6832, 0.1372, 0.7336], ["O", 0.9985, 0.5024, 0.9652], ["O", 0.8251, 0.3421, 0.6769], ["O", 0.317, 0.1741, 0.6177], ["O", 0.4645, 0.1354, 0.6915], ["O", 0.5336, 0.867, 0.9156], ["Sc", 0.3058, 0.1638, 0.705], ["O", 0.2926, 0.9787, 0.9117], ["Sc", 0.5183, 0.4884, 0.6966], ["O", 0.0018, 0.0111, 0.6191], ["Sc", 0.4073, 0.0549, 0.821], ["O", 0.8837, 0.031, 0.8471], ["Sc", 0.6285, 0.4801, 0.879], ["O", 0.149, 0.252, 0.8072], ["O", 0.6443, 0.643, 0.7269], ["Sc", 0.4982, 0.8415, 0.6461], ["O", 0.8312, 0.1572, 0.6184], ["O", 0.8302, 0.9716, 0.7336], ["O", 0.4965, 0.4817, 0.964], ["O", 0.7639, 0.4359, 0.9043], ["O", 0.5192, 0.6713, 0.6715], ["Ca", 0.7126, 0.3317, 0.8093], ["Sc", 0.2715, 0.1146, 0.8845], ["O", 0.5928, 0.8094, 0.8376], ["Sc", 0.3466, 0.8385, 0.9318], ["O", 0.0281, 0.4326, 0.8503], ["Sc", 0.6758, 0.0106, 0.9428], ["O", 0.6661, 0.8394, 0.6193], ["O", 0.3329, 0.6774, 0.6186], ["O", 0.0233, 0.889, 0.7895], ["O", 0.4988, 0.9978, 0.9642], ["O", 0.0005, 0.6821, 0.6666], ["O", 0.1681, 0.5302, 0.6724], ["Ca", 0.5328, 0.6648, 0.936], ["O", 0.512, 0.5215, 0.6182], ["Sc", 0.1554, 0.829, 0.7675], ["Sc", 0.8336, 0.5054, 0.9434], ["Sc", 0.3506, 0.3172, 0.817], ["O", 0.6168, 0.1129, 0.8318], ["O", 0.2464, 0.0921, 0.8405]]}, "structure_after_r2scan": {"lattice_angstrom": [[9.228, 5.328, 0.0], [-9.228, 5.328, 0.0], [0.0, 0.0, 46.986]], "sites_fractional": [["Si", 0.9971, 0.4996, 0.5836], ["Si", 0.1679, 0.8369, 0.5829], ["Si", 0.0001, 0.0045, 0.583], ["Si", 0.1659, 0.3344, 0.5833], ["Si", 0.333, 0.668, 0.5828], ["Si", 0.3312, 0.1704, 0.5831], ["Si", 0.5003, 0.5027, 0.5839], ["Si", 0.6673, 0.8355, 0.5832], ["Si", 0.5019, 0.0008, 0.5828], ["Si", 0.665, 0.3335, 0.5844], ["Si", 0.8338, 0.6669, 0.5832], ["Si", 0.8321, 0.1675, 0.5841], ["C", 0.1657, 0.6678, 0.5704], ["C", 0.3346, 0.003, 0.5703], ["C", 0.165, 0.1683, 0.5693], ["C", 0.3332, 0.5016, 0.5702], ["C", 0.5003, 0.8333, 0.5698], ["C", 0.4997, 0.3356, 0.5705], ["C", 0.668, 0.6688, 0.5703], ["C", 0.8328, 0.001, 0.57], ["C", 0.6665, 0.1684, 0.5702], ["C", 0.8321, 0.5004, 0.5701], ["C", 0.0001, 0.8359, 0.5705], ["C", 0.9992, 0.3348, 0.5705], ["Si", 0.1663, 0.6665, 0.5298], ["Si", 0.3337, 0.0007, 0.5298], ["Si", 0.1661, 0.1669, 0.5295], ["Si", 0.3333, 0.5001, 0.5299], ["Si", 0.5002, 0.8331, 0.5296], ["Si", 0.5001, 0.3337, 0.5301], ["Si", 0.6669, 0.667, 0.5299], ["Si", 0.8332, 0.0001, 0.5298], ["Si", 0.6667, 0.1672, 0.53], ["Si", 0.8328, 0.4997, 0.5299], ["Si", 0.9998, 0.8338, 0.5298], ["Si", 0.9996, 0.3335, 0.5301], ["C", 0.1667, 0.5, 0.5164], ["C", 0.3333, 0.8333, 0.5164], ["C", 0.1667, 1.0, 0.5164], ["C", 0.3333, 0.3333, 0.5164], ["C", 0.5, 0.6667, 0.5164], ["C", 0.5, 0.1667, 0.5164], ["C", 0.6667, 0.5, 0.5164], ["C", 0.8333, 0.8333, 0.5164], ["C", 0.6667, 1.0, 0.5164], ["C", 0.8333, 0.3333, 0.5164], ["C", 0.0, 0.6667, 0.5164], ["C", 0.0, 0.1667, 0.5164], ["Si", 0.1667, 0.5, 0.4761], ["Si", 0.3333, 0.8333, 0.4761], ["Si", 0.1667, 1.0, 0.4761], ["Si", 0.3333, 0.3333, 0.4761], ["Si", 0.5, 0.6667, 0.4761], ["Si", 0.5, 0.1667, 0.4761], ["Si", 0.6667, 0.5, 0.4761], ["Si", 0.8333, 0.8333, 0.4761], ["Si", 0.6667, 1.0, 0.4761], ["Si", 0.8333, 0.3333, 0.4761], ["Si", 0.0, 0.6667, 0.4761], ["Si", 0.0, 0.1667, 0.4761], ["C", 0.1667, 0.6667, 0.4626], ["C", 0.3333, 0.0, 0.4626], ["C", 0.1667, 0.1667, 0.4626], ["C", 0.3333, 0.5, 0.4626], ["C", 0.5, 0.8333, 0.4626], ["C", 0.5, 0.3333, 0.4626], ["C", 0.6667, 0.6667, 0.4626], ["C", 0.8333, 0.0, 0.4626], ["C", 0.6667, 0.1667, 0.4626], ["C", 0.8333, 0.5, 0.4626], ["C", 0.0, 0.8333, 0.4626], ["C", 0.0, 0.3333, 0.4626], ["Si", 0.1667, 0.6667, 0.4225], ["Si", 0.3333, 0.0, 0.4225], ["Si", 0.1667, 0.1667, 0.4225], ["Si", 0.3333, 0.5, 0.4225], ["Si", 0.5, 0.8333, 0.4225], ["Si", 0.5, 0.3333, 0.4225], ["Si", 0.6667, 0.6667, 0.4225], ["Si", 0.8333, 0.0, 0.4225], ["Si", 0.6667, 0.1667, 0.4225], ["Si", 0.8333, 0.5, 0.4225], ["Si", 0.0, 0.8333, 0.4225], ["Si", 0.0, 0.3333, 0.4225], ["C", 1.0, 0.5, 0.4092], ["C", 0.1667, 0.8333, 0.4092], ["C", 0.0, 0.0, 0.4092], ["C", 0.1667, 0.3333, 0.4092], ["C", 0.3333, 0.6667, 0.4092], ["C", 0.3333, 0.1667, 0.4092], ["C", 0.5, 0.5, 0.4092], ["C", 0.6667, 0.8333, 0.4092], ["C", 0.5, 1.0, 0.4092], ["C", 0.6667, 0.3333, 0.4092], ["C", 0.8333, 0.6667, 0.4092], ["C", 0.8333, 0.1667, 0.4092], ["Si", 1.0, 0.5, 0.3689], ["Si", 0.1667, 0.8333, 0.3689], ["Si", 0.0, 0.0, 0.3689], ["Si", 0.1667, 0.3333, 0.3689], ["Si", 0.3333, 0.6667, 0.3689], ["Si", 0.3333, 0.1667, 0.3689], ["Si", 0.5, 0.5, 0.3689], ["Si", 0.6667, 0.8333, 0.3689], ["Si", 0.5, 1.0, 0.3689], ["Si", 0.6667, 0.3333, 0.3689], ["Si", 0.8333, 0.6667, 0.3689], ["Si", 0.8333, 0.1667, 0.3689], ["C", 0.1667, 0.6667, 0.3555], ["C", 0.3333, 0.0, 0.3555], ["C", 0.1667, 0.1667, 0.3555], ["C", 0.3333, 0.5, 0.3555], ["C", 0.5, 0.8333, 0.3555], ["C", 0.5, 0.3333, 0.3555], ["C", 0.6667, 0.6667, 0.3555], ["C", 0.8333, 0.0, 0.3555], ["C", 0.6667, 0.1667, 0.3555], ["C", 0.8333, 0.5, 0.3555], ["C", 0.0, 0.8333, 0.3555], ["C", 0.0, 0.3333, 0.3555], ["H", 0.1667, 0.6667, 0.3327], ["H", 0.3333, 0.0, 0.3327], ["H", 0.1667, 0.1667, 0.3327], ["H", 0.3333, 0.5, 0.3327], ["H", 0.5, 0.8333, 0.3327], ["H", 0.5, 0.3333, 0.3327], ["H", 0.6667, 0.6667, 0.3327], ["H", 0.8333, 0.0, 0.3327], ["H", 0.6667, 0.1667, 0.3327], ["H", 0.8333, 0.5, 0.3327], ["H", 0.0, 0.8333, 0.3327], ["H", 0.0, 0.3333, 0.3327], ["Si", 0.9993, 0.4982, 0.001], ["Si", 0.1679, 0.8289, 0.9994], ["Si", 0.9986, 0.9996, 0.9999], ["Si", 0.1663, 0.331, 0.9998], ["Si", 0.3356, 0.6652, 0.9998], ["Si", 0.3285, 0.1601, 0.0009], ["Si", 0.4983, 0.4935, 0.9988], ["Si", 0.6679, 0.8334, 0.0002], ["Si", 0.4982, 0.9979, 0.9994], ["Si", 0.6672, 0.3307, 0.0004], ["Si", 0.8327, 0.6666, 0.9988], ["Si", 0.8362, 0.1662, 0.0002], ["C", 0.1674, 0.664, 0.0131], ["C", 0.3323, 0.996, 0.0135], ["C", 0.1652, 0.1653, 0.0136], ["C", 0.3338, 0.4977, 0.0127], ["C", 0.5, 0.8325, 0.0131], ["C", 0.4985, 0.3282, 0.013], ["C", 0.6652, 0.664, 0.0124], ["C", 0.8338, 0.999, 0.0137], ["C", 0.667, 0.1641, 0.0128], ["C", 0.8331, 0.4997, 0.0132], ["C", 0.0009, 0.8323, 0.0122], ["C", 0.0006, 0.3328, 0.0135], ["Si", 0.1669, 0.6663, 0.0535], ["Si", 0.3332, 0.999, 0.0535], ["Si", 0.1662, 0.1666, 0.0536], ["Si", 0.3335, 0.4996, 0.0532], ["Si", 0.4998, 0.8331, 0.0534], ["Si", 0.4996, 0.3324, 0.0534], ["Si", 0.6663, 0.6661, 0.053], ["Si", 0.8335, 0.9998, 0.0536], ["Si", 0.6665, 0.1659, 0.0533], ["Si", 0.8332, 0.5001, 0.0535], ["Si", 0.0001, 0.8331, 0.053], ["Si", 0.0001, 0.3332, 0.0536], ["C", 0.1667, 0.5, 0.0669], ["C", 0.3333, 0.8333, 0.0669], ["C", 0.1667, 1.0, 0.0669], ["C", 0.3333, 0.3333, 0.0669], ["C", 0.5, 0.6667, 0.0669], ["C", 0.5, 0.1667, 0.0669], ["C", 0.6667, 0.5, 0.0669], ["C", 0.8333, 0.8333, 0.0669], ["C", 0.6667, 1.0, 0.0669], ["C", 0.8333, 0.3333, 0.0669], ["C", 0.0, 0.6667, 0.0669], ["C", 0.0, 0.1667, 0.0669], ["Si", 0.1667, 0.5, 0.1072], ["Si", 0.3333, 0.8333, 0.1072], ["Si", 0.1667, 1.0, 0.1072], ["Si", 0.3333, 0.3333, 0.1072], ["Si", 0.5, 0.6667, 0.1072], ["Si", 0.5, 0.1667, 0.1072], ["Si", 0.6667, 0.5, 0.1072], ["Si", 0.8333, 0.8333, 0.1072], ["Si", 0.6667, 1.0, 0.1072], ["Si", 0.8333, 0.3333, 0.1072], ["Si", 0.0, 0.6667, 0.1072], ["Si", 0.0, 0.1667, 0.1072], ["C", 0.1667, 0.6667, 0.1206], ["C", 0.3333, 0.0, 0.1206], ["C", 0.1667, 0.1667, 0.1206], ["C", 0.3333, 0.5, 0.1206], ["C", 0.5, 0.8333, 0.1206], ["C", 0.5, 0.3333, 0.1206], ["C", 0.6667, 0.6667, 0.1206], ["C", 0.8333, 0.0, 0.1206], ["C", 0.6667, 0.1667, 0.1206], ["C", 0.8333, 0.5, 0.1206], ["C", 0.0, 0.8333, 0.1206], ["C", 0.0, 0.3333, 0.1206], ["Si", 0.1667, 0.6667, 0.1608], ["Si", 0.3333, 0.0, 0.1608], ["Si", 0.1667, 0.1667, 0.1608], ["Si", 0.3333, 0.5, 0.1608], ["Si", 0.5, 0.8333, 0.1608], ["Si", 0.5, 0.3333, 0.1608], ["Si", 0.6667, 0.6667, 0.1608], ["Si", 0.8333, 0.0, 0.1608], ["Si", 0.6667, 0.1667, 0.1608], ["Si", 0.8333, 0.5, 0.1608], ["Si", 0.0, 0.8333, 0.1608], ["Si", 0.0, 0.3333, 0.1608], ["C", 1.0, 0.5, 0.174], ["C", 0.1667, 0.8333, 0.174], ["C", 0.0, 0.0, 0.174], ["C", 0.1667, 0.3333, 0.174], ["C", 0.3333, 0.6667, 0.174], ["C", 0.3333, 0.1667, 0.174], ["C", 0.5, 0.5, 0.174], ["C", 0.6667, 0.8333, 0.174], ["C", 0.5, 1.0, 0.174], ["C", 0.6667, 0.3333, 0.174], ["C", 0.8333, 0.6667, 0.174], ["C", 0.8333, 0.1667, 0.174], ["Si", 1.0, 0.5, 0.2144], ["Si", 0.1667, 0.8333, 0.2144], ["Si", 0.0, 0.0, 0.2144], ["Si", 0.1667, 0.3333, 0.2144], ["Si", 0.3333, 0.6667, 0.2144], ["Si", 0.3333, 0.1667, 0.2144], ["Si", 0.5, 0.5, 0.2144], ["Si", 0.6667, 0.8333, 0.2144], ["Si", 0.5, 1.0, 0.2144], ["Si", 0.6667, 0.3333, 0.2144], ["Si", 0.8333, 0.6667, 0.2144], ["Si", 0.8333, 0.1667, 0.2144], ["C", 0.1667, 0.6667, 0.2278], ["C", 0.3333, 0.0, 0.2278], ["C", 0.1667, 0.1667, 0.2278], ["C", 0.3333, 0.5, 0.2278], ["C", 0.5, 0.8333, 0.2278], ["C", 0.5, 0.3333, 0.2278], ["C", 0.6667, 0.6667, 0.2278], ["C", 0.8333, 0.0, 0.2278], ["C", 0.6667, 0.1667, 0.2278], ["C", 0.8333, 0.5, 0.2278], ["C", 0.0, 0.8333, 0.2278], ["C", 0.0, 0.3333, 0.2278], ["H", 0.1667, 0.6667, 0.2505], ["H", 0.3333, 0.0, 0.2505], ["H", 0.1667, 0.1667, 0.2505], ["H", 0.3333, 0.5, 0.2505], ["H", 0.5, 0.8333, 0.2505], ["H", 0.5, 0.3333, 0.2505], ["H", 0.6667, 0.6667, 0.2505], ["H", 0.8333, 0.0, 0.2505], ["H", 0.6667, 0.1667, 0.2505], ["H", 0.8333, 0.5, 0.2505], ["H", 0.0, 0.8333, 0.2505], ["H", 0.0, 0.3333, 0.2505], ["Ca", 0.4416, 0.0052, 0.7479], ["O", 0.8369, 0.6682, 0.6189], ["O", 0.8057, 0.9784, 0.7872], ["O", 0.166, 0.8383, 0.6182], ["O", 0.6656, 0.4863, 0.8377], ["Ca", 0.3842, 0.0556, 0.6463], ["Sc", 0.5294, 0.5751, 0.8243], ["O", 0.1769, 0.8275, 0.9642], ["O", 0.4388, 0.197, 0.7987], ["O", 0.0322, 0.5903, 0.7856], ["O", 0.1231, 0.098, 0.9116], ["O", 0.3849, 0.7946, 0.7264], ["Sc", 0.8, 0.8182, 0.7639], ["O", 0.4451, 0.2759, 0.8912], ["O", 0.1729, 0.0205, 0.6688], ["Sc", 0.1564, 0.4969, 0.9423], ["Sc", 0.8163, 0.47, 0.6463], ["O", 0.4421, 0.3311, 0.7288], ["O", 0.3479, 0.4202, 0.8454], ["O", 0.3274, 0.3222, 0.6762], ["O", 0.671, 0.8441, 0.9654], ["O", 0.6763, 0.6615, 0.791], ["Sc", 0.0021, 0.1647, 0.9346], ["Sc", 0.6639, 0.1564, 0.6929], ["O", 0.4095, 0.4489, 0.7902], ["Sc", 0.0139, 0.8529, 0.6445], ["O", 0.6577, 0.9906, 0.6712], ["Sc", 0.0141, 0.3536, 0.6887], ["O", 0.3351, 0.6638, 0.9644], ["O", 0.0201, 0.6502, 0.7299], ["O", 0.0079, 0.1858, 0.6688], ["Ca", 0.4834, 0.2919, 0.9387], ["Sc", 0.5589, 0.4736, 0.7615], ["Sc", 0.1758, 0.1862, 0.6458], ["O", 0.6899, 0.5273, 0.6727], ["Ca", 0.8529, 0.6188, 0.8076], ["O", 0.7323, 0.4496, 0.7701], ["Sc", 0.6713, 0.6678, 0.6437], ["O", 0.2359, 0.6422, 0.9115], ["O", 0.8546, 0.2759, 0.7823], ["Ca", 0.8674, 0.2854, 0.885], ["O", 0.5019, 0.9878, 0.6175], ["Ca", 0.0667, 0.3994, 0.8068], ["O", 0.003, 0.0072, 0.9648], ["O", 0.9707, 0.3223, 0.73], ["Ca", 0.6895, 0.8558, 0.8823], ["O", 0.833, 0.6612, 0.9639], ["O", 0.3297, 0.8316, 0.6656], ["Ca", 0.606, 0.8314, 0.7106], ["Ca", 0.324, 0.499, 0.6479], ["Ca", 0.2152, 0.4913, 0.8743], ["O", 0.67, 0.3387, 0.6191], ["Sc", 0.9125, 0.4547, 0.7546], ["O", 0.303, 0.8871, 0.7862], ["Sc", 0.6725, 0.9461, 0.8208], ["O", 0.8409, 0.8414, 0.6649], ["O", 0.157, 0.3301, 0.9647], ["O", 0.6751, 0.3362, 0.9652], ["O", 0.0654, 0.3489, 0.9116], ["O", 0.844, 0.1644, 0.9653], ["Ca", 0.8696, 0.7112, 0.7022], ["O", 0.3118, 0.1418, 0.9661], ["Sc", 0.2213, 0.7525, 0.704], ["Sc", 0.1555, 0.9828, 0.9431], ["Sc", 0.1573, 0.6673, 0.6429], ["O", 0.6254, 0.6268, 0.8962], ["Sc", 0.9908, 0.0108, 0.8153], ["O", 0.2243, 0.9454, 0.7284], ["Sc", 0.8399, 0.0306, 0.6469], ["O", 0.8168, 0.0727, 0.9105], ["O", 0.1713, 0.3323, 0.6179], ["O", 0.9938, 0.5072, 0.6189], ["Sc", 0.8507, 0.1312, 0.7518], ["O", 0.6678, 0.0859, 0.7318], ["O", 0.9973, 0.4991, 0.9652], ["O", 0.8267, 0.3401, 0.6771], ["O", 0.3178, 0.1714, 0.6175], ["O", 0.473, 0.1369, 0.6915], ["O", 0.5279, 0.8579, 0.9158], ["Sc", 0.3001, 0.1402, 0.7048], ["O", 0.2811, 0.9655, 0.911], ["Sc", 0.5152, 0.4781, 0.6967], ["O", 0.0011, 0.0102, 0.6189], ["Sc", 0.3667, 0.0149, 0.8184], ["O", 0.8447, 0.986, 0.8442], ["Sc", 0.6252, 0.4594, 0.88], ["O", 0.1044, 0.2047, 0.8022], ["O", 0.6463, 0.6348, 0.7297], ["Sc", 0.4993, 0.8422, 0.6446], ["O", 0.8304, 0.1573, 0.6182], ["O", 0.8375, 0.9482, 0.7317], ["O", 0.4932, 0.478, 0.9642], ["O", 0.7629, 0.4244, 0.9051], ["O", 0.5195, 0.6637, 0.672], ["Ca", 0.6756, 0.2865, 0.8079], ["Sc", 0.2612, 0.1008, 0.8836], ["O", 0.5516, 0.7602, 0.8393], ["Sc", 0.3401, 0.8304, 0.932], ["O", 0.0112, 0.4099, 0.8502], ["Sc", 0.6716, 0.0047, 0.9428], ["O", 0.6668, 0.8371, 0.6192], ["O", 0.3317, 0.6738, 0.6185], ["O", 0.9825, 0.8464, 0.7855], ["O", 0.4973, 0.9955, 0.9641], ["O", 0.0039, 0.6828, 0.6663], ["O", 0.1696, 0.5484, 0.6769], ["Ca", 0.5318, 0.6593, 0.9368], ["O", 0.5073, 0.52, 0.6185], ["Sc", 0.1201, 0.7908, 0.7645], ["Sc", 0.8318, 0.5004, 0.9441], ["Sc", 0.3066, 0.2735, 0.8148], ["O", 0.572, 0.0605, 0.8272], ["O", 0.2123, 0.0563, 0.8395]]}, "definitions": "The barrier for holes is the channel's valence edge less the insulator's, and that for electrons is the insulator's conduction edge less the channel's. By our own rule, the glass's valence edge passes over one filled level for every 20 anions, which in oxides usually puts it 0.2 to 0.7 eV under the highest, and with nitrogen can put it further. Its conduction edge passes over up to as many empty levels that are spread over fewer than ten atoms.", "run_times": ["r²SCAN and HSE06 on the channel's crystal (8 atoms): 8 s on 16 vCPUs (Intel Xeon).", "melt, quench and vibrations of the glass with PET-MAD, 6 runs (108 atoms): 1,575 to 2,418 s each on 4 vCPUs (AMD EPYC, Intel Xeon).", "r²SCAN relaxation of the glass in the DFT code, 6 runs (108 atoms): 128 to 762 s each on 16 vCPUs (AMD EPYC, Intel Xeon).", "levels of the glass in the DFT code, once with HSE06 and twice with dielectric-dependent PBE0, 6 runs (108 atoms): 433 to 566 s each on 16 vCPUs (AMD EPYC, Intel Xeon).", "melt and quench of the insulator on the channel with PET-MAD, 10 runs (281 atoms): 649 to 3,002 s each on 16 vCPUs (AMD EPYC, Intel Xeon).", "r²SCAN relaxation of the stack in the DFT code, 10 runs (377 atoms): 281 to 489 s each on 16 vCPUs (Intel Xeon)."]}